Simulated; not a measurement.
{"formula": "La3HfBi5", "space_group": "P6_3/mcm", "property": "dilute substitutional solute", "of": {"solute": "Si"}, "method": {"name": "r²SCAN+rVV10 supercell, relaxed in a fixed cell and corrected for its strain", "program": "dft", "known_error": "In pure non-magnetic metals, plain r²SCAN missed 22 measured heats of solution by 0.13 eV on average and up to 0.5, 32 changes of volume by 0.6 Å³ and up to 3.8, with transition metals' the worst, and 18 bindings with a vacancy by 0.07 eV and up to 0.2, and all three heats at saturation were 0.3 to 0.7 eV too high; no compound was checked."}, "notes": ["One atom of Si took the place of one of Bi or La or Hf in a supercell of 54 atoms that repeats every 9.8 Å, and the atoms were relaxed in the fixed cell. Each of four unlike sites was calculated.", "An element's sites are numbered in the order in which the structure lists them.", "The values leave out spin–orbit coupling."], "caution": "Some of these results are doubtful; see the notes after them.", "structure": {"cell": {"a": 9.812, "c": 6.507}, "sites": [["La", "6g", 0.3811, 0, 0.25], ["Hf", "2b", 0, 0, 0], ["Bi", "4d", "1/3", "2/3", 0], ["Bi", "6g", 0.7416, 0, 0.25]], "relaxed_in": "r²SCAN+rVV10", "starting_structure": "a measured one from the Crystallography Open Database"}, "values": {"replaces": "Bi", "site": ["Bi", "6g", 0.7416, 0, 0.25], "heat_of_solution_from_its_element_eV": 0.26, "chemical_potential_of_the_replaced_atom_for_that_heat_from_its_element_eV": -0.48, "heat_of_solution_at_saturation_eV": 1.47, "change_of_volume_Å3_per_solute_atom": -8.1}, "ground_state": {"method": "r²SCAN+rVV10", "program": "dft", "energy_above_hull_meV_per_atom": 0, "magnetic_order": "none"}, "notes_on_the_results": {"notes": ["Its heat of solution on Bi2 is 0.26 eV, counted from Si (space group Fd-3m). That is for the growth of the host that favours the solute most, with a chemical potential, counted from the element at 0 K, of −0.48 eV for Bi, in equilibrium with solid LaBi from the Materials Project and solid Hf₂Bi from the Materials Project. The heat would be 0.86 eV on Bi1, 1.86 eV on La and 1.86 eV on Hf, in the growth that favours each. So those differences needn't be site preferences. The Si prefers the site of Bi2 to that of La by 2.23 eV where the host is grown poorest in Bi, the site of Bi2 to that of La by 1.12 eV where it is poorest in La, and the site of Bi2 to that of Hf by 1.17 eV where it is poorest in Hf. At saturation the heat on Bi2 is 1.47 eV, with chemical potentials, counted from the elements at 0 K, of −0.78 eV for Si and −0.05 eV for Bi, in equilibrium with solid LaBi from the Materials Project, solid LaBi₂ from our own calculations and solid HfSi from the Materials Project. That heat depends on how stable solid LaBi₂ really is, for which only a predicted structure was used. The higher the heat at saturation, the less dissolves.", "With the Si on Bi2, relaxing moves the nearest atoms: 2 Hf by 0.09 Å inwards; 5 La by 0.06 to 0.17 Å inwards. The Si ends 0.24 Å off the site, and as nearest neighbours has 2 Hf at 2.72 Å and 5 La at 3.09 to 3.71 Å. By the cell's stress and the host's bulk modulus, each atom of Si would shrink the crystal by 8.1 Å³, or 27% of a mean atom's volume. This state has no moments, and no run started with one on the solute.", "On Bi1 the Si would change the volume by −11.2 Å³, and has 2 Bi at 3.17 Å and 6 La at 3.32 Å. On La it would change the volume by −1.3 Å³, ends 0.93 Å off the site, and has 3 Bi at 2.79 Å and 1 Hf at 3.22 Å. On Hf it would change the volume by −0.3 Å³, and has 2 Hf at 2.96 Å and 6 Bi at 3.06 Å.", "No site between the atoms was calculated. Each cell was relaxed again after the Si had been pushed 0.3 Å off its place, so that no symmetry could hold it. That lowered the cell's energy by 0.14 eV for the lone Si on La, and the results above are for that form. A lower form may still have been missed. Zero-point motion and the entropy of vibrations are left out."]}, "run_times": {"this_property": ["Choice of a supercell: 2 s on 16 vCPUs (AMD EPYC).", "r²SCAN+rVV10 single point (18 atoms, 324 k-points): 46 s on 4 vCPUs (AMD EPYC 9R45).", "r²SCAN+rVV10 single point, 7 runs: from 21 s (18 atoms, 324 k-points) to 8.0 min (54 atoms, 108 k-points) on 16 vCPUs (AMD EPYC), summing to 19 min.", "r²SCAN+rVV10 relaxation in a fixed cell, 13 runs (54 atoms, 18 k-points): from 34 s (4 steps) to 2.9 min (7 steps) on 16 vCPUs (AMD EPYC), summing to 22 min.", "Together these used 11 vCPU-hours.", "Its runs, timed or not, include those on the perfect crystal, but not any shared ones behind its elements' energies and its competing phases."]}}